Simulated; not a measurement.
{"material": "LaZn₄ on GaN(10-10)", "family": "contacts to nitride semiconductors", "design": {"semiconductor": "GaN", "face": "(10-10)", "contact": "LaZn4"}, "name": "LaZn₄ on GaN(10-10)", "semiconductor": "GaN", "semiconductor_face": "(10-10)", "contact": "LaZn4", "contact_structure": "relaxed from COD 2018489", "contact_space_group": "Cmcm", "spin": "none, so any magnetic order is left out", "terminating_element": null, "segregated_element": null, "method": "Periodic cells of alternating semiconductor and contact, each with two interfaces and its own orientation of the contact, which takes the strain. The learned potential PET-MAD chose each cell's endings and arrangement. Our DFT code then relaxed all but the semiconductor's middle in r²SCAN (PAW, 480 eV). A barrier joins r²SCAN's Fermi level to the bulk's HSE06 band edges through the electrostatic potential in that middle, with spin–orbit coupling in the valence edge. It and the interface energy are means of the cell's two interfaces. The interface energy is against the bulk semiconductor and the strained contact, whose strain energy is the learned potential's, at the chemical potentials given, which are in the middle of any range that is left free, and against the pure element for any added atoms. That with no reservoir has each cell at the potentials that favour it least, of those that the two crystals allow. A relaxation has settled once its forces are under 0.12 eV/Å and the next step promises under 0.03 eV, or once they are under 0.35 eV/Å and two steps have gained under 0.03 eV.", "check_against_measurements": {"summary": "This method failed its comparison with measurements on such contacts. Against published electron barriers of 13 contacts on GaN and AlN, it was 1.16 eV off (root mean square), though studies of n-type and p-type layers differ by more than that among themselves. Within one study, the difference between two contacts was 1.00 eV off, which is worse than the 0.42 eV of predicting none. AlGaN₂, BN, most compounds and interface energies are unchecked. That comparison came before the search was made to favour stoichiometric faces, and a rerun of most of its cases was still worse than predicting none. The calculated gaps of GaN and AlN are 3.15 and 5.61 eV, against a measured 3.43 (Liu et al., MRS Proceedings) and 6.02 (Physical Review B 82, 075208, 2010). So these values are this method's, and aren't known to be a real contact's.", "properties": {}}, "notes": ["with one cell, the barrier is that of the arrangement found, and another search could give a different one", "every interface is clean and at 0 K; the search lets the outer 3 to 4 Å of each crystal mix, which for a reactive metal can take up most or all of the contact, as that may be only 11 Å thick", "the search is short and can miss the lowest arrangement, and the barriers have no image lowering or band bending", "the k-mesh is shifted to leave out the zone's centre, so states at a band's very edge aren't sampled; a negative barrier means that the Fermi level lies in the band, and its size is rough", "VASP supplied the band edges' small steps from the k-mesh to the true extrema, and the spin–orbit shift", "in choosing the cells, any more or less N than a stoichiometric face has was priced at whichever end of the semiconductor's range of chemical potentials favours it least"], "electron_barrier_eV": 1.2, "hole_barrier_eV": 1.95, "hse06_band_gap_eV": 3.15, "interface_energy_J_per_m2": 0.69, "interface_energy_with_no_reservoir_J_per_m2": 1.19, "values_are": "means over the cells", "cells_without_a_result": 0, "barrier_standard_error_eV": 0.41, "barrier_standard_error_is": "from the difference between a cell's two interfaces", "chemical_potentials_against_the_elements_eV": {"Ga": -0.65, "N": -0.65, "La": -0.94, "Zn": -0.23}, "cells": [{"contact_face": "(001)", "contact_strains_percent": [1.7, 1.5], "area_angstrom2": 33.1, "formula": "Ga31La6N32Zn18", "electron_barrier_eV": 1.2, "hole_barrier_eV": 1.95, "interface_energy_J_per_m2": 0.69, "rough_electron_barriers_at_the_semiconductors_upper_and_lower_faces_from_the_field_in_its_middle_eV": [0.8, 1.61], "k_mesh": [6, 6, 1], "largest_force_eV_per_angstrom": 0.065, "relaxation_settled": true, "thickest_mixed_layer_angstrom": 0.0, "contact_atoms": 24, "contact_atoms_over_3.6_angstrom_from_the_semiconductors": 15, "structure_from_the_learned_potential": {"lattice_angstrom": [[3.188, 5.194, 0.0], [-3.188, 5.194, 0.0], [1.469, -2.696, 36.074]], "species": ["Zn", "Zn", "La", "Zn", "Zn", "Zn", "La", "Zn", "La", "N", "N", "Ga", "Ga", "Ga", "N", "N", "Ga", "Ga", "N", "N", "N", "Ga", "N", "Ga", "Ga", "N", "Ga", "N", "Ga", "N", "Ga", "N", "Ga", "N", "Ga", "N", "Ga", "N", "Ga", "N", "Ga", "N", "Ga", "N", "Ga", "N", "Ga", "N", "Ga", "N", "Ga", "N", "Ga", "N", "Ga", "N", "Ga", "Ga", "N", "N", "N", "N", "Ga", "Ga", "Ga", "Ga", "N", "N", "N", "N", "Ga", "Ga", "Zn", "La", "Zn", "Zn", "Zn", "Zn", "La", "Zn", "Zn", "Zn", "Zn", "La", "Zn", "Zn", "Zn"], "cartesian_positions_angstrom": [[1.59, 6.841, -15.412], [-1.598, 4.199, -15.41], [-1.596, 7.577, -15.288], [2.826, 5.158, -13.962], [0.348, 5.165, -13.96], [-1.604, 5.897, -12.621], [-1.596, 3.026, -12.521], [1.594, 3.015, -12.294], [1.594, 5.468, -10.71], [1.594, 3.204, -10.246], [-1.595, 3.102, -10.14], [-1.596, 5.137, -10.118], [-0.064, 7.791, -9.203], [0.063, 2.597, -9.204], [-0.088, 5.847, -9.153], [0.083, 0.652, -9.152], [0.006, 10.391, -7.344], [-0.007, 5.198, -7.347], [-0.012, 8.435, -7.373], [0.011, 3.241, -7.374], [1.593, 5.837, -6.441], [1.594, 7.791, -6.458], [-1.595, 5.829, -6.405], [-1.594, 7.784, -6.431], [1.594, 5.2, -4.598], [1.594, 3.243, -4.599], [-1.594, 5.188, -4.585], [-1.594, 3.232, -4.609], [0.0, 2.599, -3.682], [0.0, 0.642, -3.682], [0.0, 7.792, -3.682], [0.0, 5.836, -3.682], [0.0, 0.002, -1.841], [0.0, 8.433, -1.841], [0.0, 5.196, -1.841], [0.0, 3.239, -1.841], [1.594, 2.599, -0.92], [-1.594, 5.836, -0.92], [-1.594, 2.599, -0.92], [1.594, 5.836, -0.92], [-1.594, 5.196, 0.92], [-1.594, 3.239, 0.92], [1.594, 5.196, 0.92], [1.594, 3.239, 0.92], [0.0, 7.792, 1.841], [0.0, 5.836, 1.841], [0.0, 2.599, 1.841], [0.0, 0.642, 1.841], [0.0, 5.196, 3.682], [0.0, 3.239, 3.682], [0.0, 0.002, 3.682], [0.0, 8.433, 3.682], [-1.597, 2.599, 4.593], [1.592, 5.838, 4.599], [1.598, 2.602, 4.594], [-1.592, 5.84, 4.595], [-1.58, 5.191, 6.41], [1.585, 5.194, 6.42], [-1.606, 3.237, 6.454], [1.602, 3.24, 6.456], [0.009, 0.646, 7.308], [-0.004, 5.836, 7.356], [-0.002, 2.603, 7.346], [-0.003, 7.786, 7.39], [0.016, 10.389, 9.085], [0.004, 5.175, 9.181], [-0.019, 3.229, 9.186], [-0.008, 8.439, 9.312], [1.608, 5.807, 10.087], [-1.593, 5.83, 10.146], [1.53, 2.594, 10.211], [1.614, 7.762, 10.221], [-0.317, 5.776, 11.943], [2.976, 5.148, 11.99], [-0.101, 3.314, 12.299], [1.12, 7.574, 13.402], [-1.384, 7.588, 13.483], [-0.148, 1.413, 14.854], [-0.113, 4.904, 14.934], [-0.107, 9.228, 14.965], [-1.498, 7.653, 16.39], [1.238, 7.662, 16.406], [-0.126, 6.06, 17.835], [3.064, 5.28, 17.797], [-0.126, 3.536, 17.856], [-1.447, 7.687, 19.258], [1.192, 7.689, 19.262]]}, "structure_relaxed_in_r2scan": {"lattice_angstrom": [[3.188, 5.194, 0.0], [-3.188, 5.194, 0.0], [1.478, -2.636, 36.253]], "species": ["Zn", "Zn", "La", "Zn", "Zn", "Zn", "La", "Zn", "La", "N", "N", "Ga", "Ga", "Ga", "N", "N", "Ga", "Ga", "N", "N", "N", "Ga", "N", "Ga", "Ga", "N", "Ga", "N", "Ga", "N", "Ga", "N", "Ga", "N", "Ga", "N", "Ga", "N", "Ga", "N", "Ga", "N", "Ga", "N", "Ga", "N", "Ga", "N", "Ga", "N", "Ga", "N", "Ga", "N", "Ga", "N", "Ga", "Ga", "N", "N", "N", "N", "Ga", "Ga", "Ga", "Ga", "N", "N", "N", "N", "Ga", "Ga", "Zn", "La", "Zn", "Zn", "Zn", "Zn", "La", "Zn", "Zn", "Zn", "Zn", "La", "Zn", "Zn", "Zn"], "cartesian_positions_angstrom": [[1.589, 6.782, -15.451], [-1.596, 4.141, -15.42], [-1.6, 7.548, -15.306], [2.848, 5.15, -13.962], [0.334, 5.154, -13.96], [-1.599, 5.905, -12.566], [-1.599, 2.993, -12.531], [1.591, 3.042, -12.305], [1.595, 5.495, -10.684], [1.594, 3.231, -10.256], [-1.594, 3.116, -10.138], [-1.594, 5.138, -10.121], [-0.073, 7.809, -9.206], [0.073, 2.615, -9.207], [-0.093, 5.86, -9.142], [0.093, 0.666, -9.142], [0.009, 10.398, -7.344], [-0.009, 5.204, -7.345], [-0.012, 8.442, -7.366], [0.012, 3.248, -7.366], [1.594, 5.845, -6.44], [1.594, 7.796, -6.459], [-1.594, 5.836, -6.402], [-1.594, 7.789, -6.431], [1.594, 5.201, -4.603], [1.594, 3.245, -4.594], [-1.594, 5.19, -4.588], [-1.594, 3.234, -4.606], [0.0, 2.599, -3.682], [0.0, 0.642, -3.682], [0.0, 7.792, -3.682], [0.0, 5.836, -3.682], [0.0, 0.002, -1.841], [0.0, 8.433, -1.841], [0.0, 5.196, -1.841], [0.0, 3.239, -1.841], [1.594, 2.599, -0.92], [-1.594, 5.836, -0.92], [-1.594, 2.599, -0.92], [1.594, 5.836, -0.92], [-1.594, 5.196, 0.92], [-1.594, 3.239, 0.92], [1.594, 5.196, 0.92], [1.594, 3.239, 0.92], [0.0, 7.792, 1.841], [0.0, 5.836, 1.841], [0.0, 2.599, 1.841], [0.0, 0.642, 1.841], [0.0, 5.196, 3.682], [0.0, 3.239, 3.682], [0.0, 0.002, 3.682], [0.0, 8.433, 3.682], [-1.599, 2.595, 4.595], [1.593, 5.835, 4.596], [1.598, 2.599, 4.597], [-1.591, 5.838, 4.589], [-1.577, 5.184, 6.407], [1.586, 5.188, 6.421], [-1.61, 3.23, 6.447], [1.604, 3.235, 6.45], [0.014, 0.638, 7.294], [-0.003, 5.828, 7.348], [-0.004, 2.595, 7.338], [-0.004, 7.775, 7.397], [0.034, 10.378, 9.075], [0.004, 5.167, 9.185], [-0.024, 3.222, 9.159], [-0.008, 8.424, 9.3], [1.625, 5.79, 10.05], [-1.588, 5.815, 10.146], [1.514, 2.582, 10.207], [1.62, 7.74, 10.209], [-0.357, 5.824, 11.999], [2.931, 5.117, 11.984], [-0.095, 3.343, 12.228], [1.143, 7.585, 13.414], [-1.436, 7.596, 13.54], [-0.16, 1.363, 14.867], [-0.117, 4.914, 14.993], [-0.105, 9.21, 14.989], [-1.52, 7.67, 16.441], [1.264, 7.682, 16.457], [-0.123, 6.138, 17.917], [3.064, 5.306, 17.902], [-0.121, 3.609, 17.955], [-1.448, 7.727, 19.379], [1.206, 7.725, 19.385]]}}], "notes_on_the_results": {"notes": ["the search could add or remove atoms at the chemical potentials given, as if from a reservoir, and the interface energy includes what that gained; had the two crystals been their only source, with pure elements left over, the same cells would give 1.19 J/m², or less if those elements reacted in turn"]}, "run_times": ["structure search with the learned potential PET-MAD (87 atoms): 339 s on 16 vCPUs (Intel Xeon).", "r²SCAN relaxation in our DFT code (87 atoms): 208 s on 16 vCPUs (Intel Xeon).", "r²SCAN single point in our DFT code (87 atoms): 619 s on 16 vCPUs (Intel Xeon)."]}